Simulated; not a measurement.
{"series": "Core levels after adsorption of AlBr3 on the metals, nitrides and oxides that meet in selective deposition", "what_changes": "the surface", "about": "These values are gathered from the members' own records, and the series may have further members that aren't given here. A pair of members is compared in the methods that have both. The methods disagree on it if two put it in opposite orders, each by more than any stated margin, and it's otherwise too close to tell if one is within that margin. Signs are counted likewise. A percentage is null where the mean size is within the margin. Agreement between methods doesn't show that they're right.", "quantities": [{"quantity": "shift from free AlBr3's Al bonded to 3 Br, in eV", "methods_and_checks": ["Plane-wave PAW DFT in VASP 6.6.1, as the difference of total energies with and without a core hole, corrected on a surface for the hole's periodic images. Each functional takes the same structure, which r²SCAN+rVV10 in our DFT code relaxed, mostly from a learned potential's proposal. Each element's binding energies are tied to one measured line, so the functionals' agreement on their size shows little, and it's their changes between members that test them. The runs have a frozen core, and on our test molecules r²SCAN's 2p shifts of Al, Si, P and S were on average 6 to 7% larger than all-electron PySCF's, by up to 0.6 eV, and some metals' were off by as large a share or more. A small shift whose initial- and final-state parts nearly cancel can be off by a larger one. A member with unlike atoms of an element gives the sort that its note names. Unless the quantity names an element, that atom can be of another element from one member to the next, as the one that binds comes first. Outside metals each face has its own zero, its vacuum level, so a change of binding energy between faces includes that of their potentials, and spectra wouldn't show it as it stands. Members can differ in their site and coverage, and their own records have the known errors."], "members": [{"member": "bare Cu(111)", "note": "2p3/2 of Al in AlBr3, bonded to 3 Br, and to 3 Cu of the surface; counted from free AlBr3's Al bonded to 3 Br; its sort is unchecked against measurements", "r²SCAN": -3.47, "RPBE": -3.47, "PBEsol": -3.28}, {"member": "hydroxylated α-Al₂O₃(0001), with 15.3 bridging OH per nm²", "note": "2p3/2 of Al in AlBr3, bonded to 3 Br, and to 3 O of the surface; counted from free AlBr3's Al bonded to 3 Br; its sort is unchecked against measurements", "r²SCAN": -3.49, "HSE06": -3.56, "PBEsol": -3.55}, {"member": "α-cristobalite SiO₂(101) with 4.9 single silanols per nm²", "note": "2p3/2 of Al in AlBr3, bonded to 3 Br, and to O of the surface; counted from free AlBr3's Al bonded to 3 Br; its sort is unchecked against measurements", "r²SCAN": -1.33, "HSE06": -1.37, "PBEsol": -1.36}], "agreement": {"margin": 0.1, "all methods": {"on_each_member's_sign": {"agree": 3, "disagree": 0}, "on_each_pair's_order": {"agree": 2, "disagree": 0, "too_close_to_tell": 1}}, "PBEsol against r²SCAN": {"on_each_member's_sign": {"agree": 3, "disagree": 0}, "on_each_pair's_order": {"agree": 2, "disagree": 0, "too_close_to_tell": 1}, "mean_difference": 0.0333, "mean_absolute_difference_as_percent_of_the_mean_size": 3.4, "mean_absolute_difference_in_changes_between_members_as_percent_of_their_mean_size": 11.6}, "HSE06 against r²SCAN": {"on_each_member's_sign": {"agree": 2, "disagree": 0}, "on_each_pair's_order": {"agree": 1, "disagree": 0}, "mean_difference": -0.055, "mean_absolute_difference_as_percent_of_the_mean_size": 2.3, "mean_absolute_difference_in_changes_between_members_as_percent_of_their_mean_size": 1.4}}}, {"quantity": "shift from free AlBr3's Br bonded to Al, in eV", "methods_and_checks": ["Plane-wave PAW DFT in VASP 6.6.1, as the difference of total energies with and without a core hole, corrected on a surface for the hole's periodic images. Each functional takes the same structure, which r²SCAN+rVV10 in our DFT code relaxed, mostly from a learned potential's proposal. Each element's binding energies are tied to one measured line, so the functionals' agreement on their size shows little, and it's their changes between members that test them. The runs have a frozen core, and on our test molecules r²SCAN's 2p shifts of Al, Si, P and S were on average 6 to 7% larger than all-electron PySCF's, by up to 0.6 eV, and some metals' were off by as large a share or more. A small shift whose initial- and final-state parts nearly cancel can be off by a larger one. A member with unlike atoms of an element gives the sort that its note names. Unless the quantity names an element, that atom can be of another element from one member to the next, as the one that binds comes first. Outside metals each face has its own zero, its vacuum level, so a change of binding energy between faces includes that of their potentials, and spectra wouldn't show it as it stands. Members can differ in their site and coverage, and their own records have the known errors."], "members": [{"member": "bare Cu(111)", "note": "3d5/2 of Br in AlBr3, bonded to Al, and to 3 Cu of the surface; counted from free AlBr3's Br bonded to Al; its sort is unchecked against measurements", "r²SCAN": -2.57, "RPBE": -2.67, "PBEsol": -2.48}, {"member": "hydroxylated α-Al₂O₃(0001), with 15.3 bridging OH per nm²", "note": "3d5/2 of Br in AlBr3, bonded to Al; counted from free AlBr3's Br bonded to Al; its sort is unchecked against measurements", "r²SCAN": -4.2, "HSE06": -4.25, "PBEsol": -4.11}, {"member": "α-cristobalite SiO₂(101) with 4.9 single silanols per nm²", "note": "3d5/2 of Br in AlBr3, bonded to Al; the mean of 1 at -1.54 and 2 at -1.24 in r²SCAN; counted from free AlBr3's Br bonded to Al; its sort is unchecked against measurements", "r²SCAN": -1.34, "HSE06": -1.35, "PBEsol": -1.34}], "agreement": {"margin": 0.1, "all methods": {"on_each_member's_sign": {"agree": 3, "disagree": 0}, "on_each_pair's_order": {"agree": 3, "disagree": 0}}, "PBEsol against r²SCAN": {"on_each_member's_sign": {"agree": 3, "disagree": 0}, "on_each_pair's_order": {"agree": 3, "disagree": 0}, "mean_difference": 0.06, "mean_absolute_difference_as_percent_of_the_mean_size": 2.2, "mean_absolute_difference_in_changes_between_members_as_percent_of_their_mean_size": 3.1}, "HSE06 against r²SCAN": {"on_each_member's_sign": {"agree": 2, "disagree": 0}, "on_each_pair's_order": {"agree": 1, "disagree": 0}, "mean_difference": -0.03, "mean_absolute_difference_as_percent_of_the_mean_size": 1.1, "mean_absolute_difference_in_changes_between_members_as_percent_of_their_mean_size": 1.4}}}, {"quantity": "shift from the substrate's own line, of a surface atom that the species has changed, in eV", "methods_and_checks": ["Plane-wave PAW DFT in VASP 6.6.1, as the difference of total energies with and without a core hole, corrected on a surface for the hole's periodic images. Each functional takes the same structure, which r²SCAN+rVV10 in our DFT code relaxed, mostly from a learned potential's proposal. Each element's binding energies are tied to one measured line, so the functionals' agreement on their size shows little, and it's their changes between members that test them. The runs have a frozen core, and on our test molecules r²SCAN's 2p shifts of Al, Si, P and S were on average 6 to 7% larger than all-electron PySCF's, by up to 0.6 eV, and some metals' were off by as large a share or more. A small shift whose initial- and final-state parts nearly cancel can be off by a larger one. A member with unlike atoms of an element gives the sort that its note names. Unless the quantity names an element, that atom can be of another element from one member to the next, as the one that binds comes first. Outside metals each face has its own zero, its vacuum level, so a change of binding energy between faces includes that of their potentials, and spectra wouldn't show it as it stands. Members can differ in their site and coverage, and their own records have the known errors."], "members": [{"member": "bare Cu(111)", "note": "2p3/2 of surface Cu bonded to 9 Cu, and to Al and Br of the species; its sort is unchecked against measurements", "r²SCAN": 0.2, "RPBE": 0.19, "PBEsol": 0.19}, {"member": "hydroxylated α-Al₂O₃(0001), with 15.3 bridging OH per nm²", "note": "1s of surface O bonded to H and 2 Al, and to Al of the species; its sort is unchecked against measurements", "r²SCAN": 1.99, "HSE06": 1.99, "PBEsol": 1.84}, {"member": "α-cristobalite SiO₂(101) with 4.9 single silanols per nm²", "note": "1s of surface O bonded to H and Si, and to Al of the species; its sort is unchecked against measurements", "r²SCAN": 1.94, "HSE06": 1.96, "PBEsol": 1.84}], "agreement": {"margin": 0.1, "all methods": {"on_each_member's_sign": {"agree": 3, "disagree": 0}, "on_each_pair's_order": {"agree": 2, "disagree": 0, "too_close_to_tell": 1}}, "PBEsol against r²SCAN": {"on_each_member's_sign": {"agree": 3, "disagree": 0}, "on_each_pair's_order": {"agree": 2, "disagree": 0, "too_close_to_tell": 1}, "mean_difference": -0.0867, "mean_absolute_difference_as_percent_of_the_mean_size": 6.3, "mean_absolute_difference_in_changes_between_members_as_percent_of_their_mean_size": 7.8}, "HSE06 against r²SCAN": {"on_each_member's_sign": {"agree": 2, "disagree": 0}, "on_each_pair's_order": {"agree": 0, "disagree": 0, "too_close_to_tell": 1}, "mean_difference": 0.01, "mean_absolute_difference_as_percent_of_the_mean_size": 0.5, "mean_absolute_difference_in_changes_between_members_as_percent_of_their_mean_size": null}}}, {"quantity": "Al 2p3/2 binding energy from the clean face's vacuum level, in eV", "methods_and_checks": ["Plane-wave PAW DFT in VASP 6.6.1, as the difference of total energies with and without a core hole, corrected on a surface for the hole's periodic images. Each functional takes the same structure, which r²SCAN+rVV10 in our DFT code relaxed, mostly from a learned potential's proposal. Each element's binding energies are tied to one measured line, so the functionals' agreement on their size shows little, and it's their changes between members that test them. The runs have a frozen core, and on our test molecules r²SCAN's 2p shifts of Al, Si, P and S were on average 6 to 7% larger than all-electron PySCF's, by up to 0.6 eV, and some metals' were off by as large a share or more. A small shift whose initial- and final-state parts nearly cancel can be off by a larger one. A member with unlike atoms of an element gives the sort that its note names. Unless the quantity names an element, that atom can be of another element from one member to the next, as the one that binds comes first. Outside metals each face has its own zero, its vacuum level, so a change of binding energy between faces includes that of their potentials, and spectra wouldn't show it as it stands. Members can differ in their site and coverage, and their own records have the known errors."], "members": [{"member": "hydroxylated α-Al₂O₃(0001), with 15.3 bridging OH per nm²", "note": "2p3/2 of Al in AlBr3, bonded to 3 Br, and to 3 O of the surface; its sort is unchecked against measurements", "r²SCAN": 78.78, "HSE06": 78.72, "PBEsol": 78.5}, {"member": "α-cristobalite SiO₂(101) with 4.9 single silanols per nm²", "note": "2p3/2 of Al in AlBr3, bonded to 3 Br, and to O of the surface; its sort is unchecked against measurements", "r²SCAN": 80.94, "HSE06": 80.91, "PBEsol": 80.68}], "agreement": {"margin": 0.1, "all methods": {"on_each_member's_sign": {"agree": 2, "disagree": 0}, "on_each_pair's_order": {"agree": 1, "disagree": 0}}, "HSE06 against r²SCAN": {"on_each_member's_sign": {"agree": 2, "disagree": 0}, "on_each_pair's_order": {"agree": 1, "disagree": 0}, "mean_difference": -0.045, "mean_absolute_difference_as_percent_of_the_mean_size": 0.1, "mean_absolute_difference_in_changes_between_members_as_percent_of_their_mean_size": 1.4}, "PBEsol against r²SCAN": {"on_each_member's_sign": {"agree": 2, "disagree": 0}, "on_each_pair's_order": {"agree": 1, "disagree": 0}, "mean_difference": -0.27, "mean_absolute_difference_as_percent_of_the_mean_size": 0.3, "mean_absolute_difference_in_changes_between_members_as_percent_of_their_mean_size": 0.9}}}, {"quantity": "Br 3d5/2 binding energy from the clean face's vacuum level, in eV", "methods_and_checks": ["Plane-wave PAW DFT in VASP 6.6.1, as the difference of total energies with and without a core hole, corrected on a surface for the hole's periodic images. Each functional takes the same structure, which r²SCAN+rVV10 in our DFT code relaxed, mostly from a learned potential's proposal. Each element's binding energies are tied to one measured line, so the functionals' agreement on their size shows little, and it's their changes between members that test them. The runs have a frozen core, and on our test molecules r²SCAN's 2p shifts of Al, Si, P and S were on average 6 to 7% larger than all-electron PySCF's, by up to 0.6 eV, and some metals' were off by as large a share or more. A small shift whose initial- and final-state parts nearly cancel can be off by a larger one. A member with unlike atoms of an element gives the sort that its note names. Unless the quantity names an element, that atom can be of another element from one member to the next, as the one that binds comes first. Outside metals each face has its own zero, its vacuum level, so a change of binding energy between faces includes that of their potentials, and spectra wouldn't show it as it stands. Members can differ in their site and coverage, and their own records have the known errors."], "members": [{"member": "hydroxylated α-Al₂O₃(0001), with 15.3 bridging OH per nm²", "note": "3d5/2 of Br in AlBr3, bonded to Al; its sort is unchecked against measurements", "r²SCAN": 72.24, "HSE06": 72.19, "PBEsol": 72.33}, {"member": "α-cristobalite SiO₂(101) with 4.9 single silanols per nm²", "note": "3d5/2 of Br in AlBr3, bonded to Al; the mean of 1 at 74.90 and 2 at 75.19 in r²SCAN; its sort is unchecked against measurements", "r²SCAN": 75.09, "HSE06": 75.09, "PBEsol": 75.1}], "agreement": {"margin": 0.1, "all methods": {"on_each_member's_sign": {"agree": 2, "disagree": 0}, "on_each_pair's_order": {"agree": 1, "disagree": 0}}, "HSE06 against r²SCAN": {"on_each_member's_sign": {"agree": 2, "disagree": 0}, "on_each_pair's_order": {"agree": 1, "disagree": 0}, "mean_difference": -0.025, "mean_absolute_difference_as_percent_of_the_mean_size": 0.0, "mean_absolute_difference_in_changes_between_members_as_percent_of_their_mean_size": 1.8}, "PBEsol against r²SCAN": {"on_each_member's_sign": {"agree": 2, "disagree": 0}, "on_each_pair's_order": {"agree": 1, "disagree": 0}, "mean_difference": 0.05, "mean_absolute_difference_as_percent_of_the_mean_size": 0.1, "mean_absolute_difference_in_changes_between_members_as_percent_of_their_mean_size": 2.8}}}]}